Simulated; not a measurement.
{"formula": "Li3Ga(BO3)2", "space_group": "P-1", "property": "dielectric response", "method": {"name": "r²SCAN perturbation theory, at 0 K", "program": "dft", "known_error": "In our tests against measurements, in r²SCAN, electronic permittivities of main-group and closed-shell compounds were typically 4% too high (65 crystals), and static ones under 20 were 4% off (85, mostly measured at room temperature)."}, "notes": ["The indices and the reflectance, at normal incidence, hold well below the gap and above the vibrations, and the polarisability is by Clausius and Mossotti's relation. A single permittivity is a mean over directions, and the single index and the reflectance follow from the mean electronic permittivity. The principal indices are listed lowest first, and the birefringence is their spread.", "Tensors have x along a and y in the plane of a and b, and a Born tensor is that of the atom at its site's listed position, with a row for each direction of the field. An element's sites are numbered in the structure's order.", "The listed frequencies are harmonic, at Γ and transverse, with each degenerate set given once. Stability away from Γ wasn't calculated.", "The remaining notes are on the crystal's structure and ground state.", "The gap in r²SCAN is typically 20 to 30% too narrow, by our tests."], "caution": "The crystal's structure or ground state is in some doubt; see the notes after the results.", "structure": {"cell": {"a": 4.924, "b": 6.202, "c": 7.895, "alpha": 74.67, "beta": 90.84, "gamma": 90.46}, "sites": [["Li", "2i", 0.1761, 0.5335, 0.26], ["Li", "2i", 0.1659, 0.2425, 0.6085], ["Li", "2i", 0.3223, 0.4021, 0.9259], ["Ga", "2i", 0.3541, 0.0512, 0.2688], ["B", "2i", 0.1613, 0.8248, 0.9105], ["B", "2i", 0.3408, 0.6742, 0.5703], ["O", "2i", 0.1217, 0.1737, 0.0902], ["O", "2i", 0.2063, 0.5111, 0.6832], ["O", "2i", 0.2236, 0.7833, 0.4078], ["O", "2i", 0.2995, 0.6684, 0.0305], ["O", "2i", 0.2895, 0.9857, 0.778], ["O", "2i", 0.3894, 0.2661, 0.3985]], "relaxed_in": "r²SCAN", "starting_structure": "a calculated one from the Materials Project"}, "values": {"static_permittivity": 6.28, "electronic_permittivity": 2.67, "ionic_permittivity": 3.61, "refractive_index": 1.63, "principal_refractive_indices": [1.583, 1.656, 1.663], "birefringence": 0.08, "reflectance_below_the_gap": 0.058, "electronic_polarisability_Å3_per_formula_unit": 9.93, "static_permittivity_tensor": [[5.68, 0.41, 0.21], [0.41, 7.35, 0.84], [0.21, 0.84, 5.82]], "electronic_permittivity_tensor": [[2.75, 0.04, 0.04], [0.04, 2.59, -0.11], [0.04, -0.11, 2.68]], "born_charges_e": [{"site": "Li1", "mean": 1.08, "tensor": [[1.06, 0, 0.06], [0.03, 1.1, 0], [-0.07, 0.01, 1.08]]}, {"site": "Li2", "mean": 1.03, "tensor": [[1.08, -0.01, 0.01], [-0.02, 1.07, -0.01], [-0.01, -0.07, 0.93]]}, {"site": "Li3", "mean": 1.04, "tensor": [[0.99, -0.03, -0.06], [-0.05, 1.07, -0.09], [0.04, -0.13, 1.06]]}, {"site": "Ga", "mean": 2.72, "tensor": [[2.85, 0.12, 0.31], [0.2, 2.6, -0.06], [-0.02, -0.08, 2.72]]}, {"site": "B1", "mean": 2.13, "tensor": [[2.93, 0.13, -0.38], [-0.22, 1.39, -0.67], [0.27, -0.81, 2.06]]}, {"site": "B2", "mean": 2.0, "tensor": [[2.16, 0.6, 0.12], [0.67, 1.49, -0.75], [0.47, -0.53, 2.37]]}, {"site": "O1", "mean": -1.72, "tensor": [[-2.66, 0.01, -0.2], [0.07, -1.11, 0.09], [-0.35, 0.13, -1.38]]}, {"site": "O2", "mean": -1.65, "tensor": [[-1.54, -0.36, 0.27], [-0.41, -1.69, 0.41], [0.25, 0.35, -1.72]]}, {"site": "O3", "mean": -1.66, "tensor": [[-1.4, -0.14, -0.3], [-0.1, -1.46, 0.56], [-0.38, 0.5, -2.13]]}, {"site": "O4", "mean": -1.67, "tensor": [[-1.66, 0.27, -0.21], [0.29, -1.5, 0.39], [-0.37, 0.5, -1.85]]}, {"site": "O5", "mean": -1.65, "tensor": [[-1.88, -0.27, 0.6], [-0.06, -1.34, 0.36], [0.46, 0.41, -1.72]]}, {"site": "O6", "mean": -1.66, "tensor": [[-1.94, -0.32, -0.22], [-0.4, -1.62, -0.23], [-0.28, -0.28, -1.41]]}], "infrared_active_frequencies_cm-1": [128, 167, 173, 204, 209, 234, 264, 278, 310, 342, 370, 402, 427, 442, 457, 481, 488, 494, 507, 530, 537, 601, 668, 698, 699, 734, 744, 922, 969, 1181, 1199, 1365, 1416], "permittivity_that_each_adds": [0.27, 0.25, 0.05, 0.28, 0.08, 0.27, 0.19, 0.04, 0.03, 0.13, 0.13, 0.14, 0.13, 0.04, 0.2, 0.06, 0.29, 0.02, 0.05, 0.22, 0.1, 0.01, 0.03, 0.02, 0.1, 0.01, 0.03, 0.01, 0.01, 0.17, 0.11, 0.11, 0.02], "other_optical_frequencies_cm-1": [92, 116, 126, 148, 163, 195, 212, 220, 240, 257, 286, 296, 352, 368, 389, 420, 439, 445, 479, 490, 513, 526, 531, 544, 604, 687, 703, 716, 732, 768, 935, 975, 1137, 1195, 1356, 1398], "highest_polar_longitudinal_frequency_cm-1": 1477}, "ground_state": {"method": "r²SCAN", "program": "dft", "energy_above_hull_meV_per_atom": 14, "magnetic_order": "none"}, "notes_on_the_results": {"notes": ["Of the 3.61 that the ions add to the mean permittivity, 0.29 comes from the vibration at 488 cm⁻¹ (kinetic energy 79% Li and 17% O). The lowest vibration that adds 0.1 or more is at 128 cm⁻¹ (57% O, 21% Ga and 15% Li), and adds 0.27. The polar vibrations' mean frequency, weighted by what each adds and taken over inverse squares, is 261 cm⁻¹.", "The lowest optical vibration's kinetic energy is 53% Ga and 38% O, and the highest one's 71% B and 29% O.", "The structure's symmetry forbids piezoelectricity.", "The remaining notes are on the crystal's structure and ground state.", "The crystal's relaxation moved far from the starting structure."]}, "run_times": {"this_property": ["r²SCAN DFPT Γ-point phonons, permittivity and Born charges with their ground state (24 atoms, 48 k-points, further k-points of its own for the field's response): 70 s on 16 vCPUs (Intel Xeon)."]}}